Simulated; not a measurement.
{"formula": "NbCo2Rh", "space_group": "P4/mmm", "property": "plasma frequency and Fermi velocity", "method": {"name": "r²SCAN", "program": "The DFT code and BoltzTraP2 26.3.1", "known_error": "In our tests on 28 metals, its plasma frequencies missed the measured ones by 13% in the median and were mostly too high, most of all in the magnets Fe and FeSn, at 1.7 and 2.6 times the measured."}, "notes": ["BoltzTraP2 interpolated the bands from 356 irreducible k-points. The sums over the Fermi surface are at 300 K, without spin–orbit coupling. The plasma frequency is Drude's, unscreened. All electrons are taken to have one mean free path λ, which isn't calculated. Correlations that make electrons heavier are left out.", "These are the figures of the magnetic order that is given, and can change much with that order.", "The remaining notes are on the crystal's structure and ground state.", "r²SCAN puts the magnetic metals Cr, Fe and Co too low in energy beside many of their compounds, so one that has been made can seem unstable, most of all where that element is among its competing phases.", "r²SCAN can give a metal moments that are too large, or that the real one lacks, and can choose the wrong order."], "structure": {"cell": {"a": 3.705, "c": 3.79}, "sites": [["Nb", "1a", 0, 0, 0], ["Co", "2e", 0, 0.5, 0.5], ["Rh", "1c", 0.5, 0.5, 0]], "relaxed_in": "r²SCAN", "starting_structure": "a calculated one from the Alexandria database"}, "values": {"plasma_frequency_eV": 4.25, "rms_fermi_velocity_1e5_m_per_s": 3.65, "resistivity_times_mean_free_path_1e-16_ohm_m2": 12.0, "lowest_plasma_frequency_eV": 4.05, "highest_plasma_frequency_eV": 4.35, "resistivity_times_mean_free_path_along_best_axis_1e-16_ohm_m2": 11.3, "resistivity_times_mean_free_path_along_worst_axis_1e-16_ohm_m2": 13.8, "spin_polarisation_of_current_percent": -43}, "ground_state": {"method": "r²SCAN", "program": "dft", "energy_above_hull_meV_per_atom": 42, "magnetic_order": "ferromagnetic"}, "notes_on_the_results": {"notes": ["The plasma frequency is 4.35 eV in the ab plane and 4.05 along c, with a root mean square of 4.25.", "The resistivity times λ is 11.3 × 10⁻¹⁶ Ω m² in the ab plane and 13.8 along c, with a harmonic mean of 12.0.", "The mean plasma frequency is 2.26 eV for the majority spin and 3.60 eV for the minority spin, which add in squares. In these sums the two spins have 0.04 and 0.64 states per eV and atom, with root-mean-square velocities of 8.16 and 3.19 × 10⁵ m/s. With one relaxation time, the current's spin polarisation is 43%, in favour of the minority spin."]}, "run_times": {"this_property": ["r²SCAN single point with band energies (4 atoms, 3,888 k-points, bands at 135 k-points, spin-polarised): 64 s on 4 vCPUs (Intel Xeon).", "r²SCAN single point with band energies, 2 runs (4 atoms, 3,888 k-points, spin-polarised): 8 s (bands at 320 k-points) and 13 s (bands at 356 k-points) on 16 vCPUs.", "BoltzTraP2, band interpolation and Boltzmann transport, 2 runs (4 atoms, 12 bands): 14 s (135 irreducible k-points) and 15 s (356 irreducible k-points) on 4 vCPUs (AMD EPYC).", "Together these used 12 vCPU-minutes."]}}